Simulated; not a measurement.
{"material": "amorphous Ho₀.₆Sc₀.₄O₁.₅ on 4H-SiC", "family": "amorphous insulators on GaN and silicon carbide", "design": {"channel": "4H-SiC", "host": "Ho", "guest": "Sc", "share": 0.4, "nitrogen": 0}, "what": "one cell of amorphous Ho₀.₆Sc₀.₄O₁.₅", "formula": "Ho24Sc16O60", "method": "Quenched from the melt with the learned potential PET-MAD, which also gave the vibrations, and relaxed with its cell in r²SCAN (our DFT code). The gap with vibrations is from one snapshot, so its difference from the gap at rest is noisy. A gap is at Γ. It passes over one filled level for every 20 anions, and up to as many empty ones that are spread over fewer than ten atoms. The optical permittivity is from r²SCAN in VASP.", "check_against_measurements": {"summary": "Barriers for holes were compared with 18 photoemission values from three groups, mostly of simple oxides on GaN. A change of insulator within one group's values was 0.63 eV off, against 1.03 eV for predicting no change, but among the metal oxides alone it was hardly better than predicting no change. Barriers for electrons failed the same check (1.6 eV off, no better than no change), and oxynitrides, the interface's own dipole and the other properties are unchecked.", "properties": {"barrier for holes": {"bar": "missed, with an error in a change of 0.63 eV, where 0.5 was allowed and predicting no change gives 1.03", "least_change_taken_as_resolved": "0.65 eV"}}, "failed": {"barrier for electrons": "an error in a change of 1.63 eV, against a bar of 0.50 and 1.60 for predicting no change"}}, "known_limit": "Against 12 measured cases on GaN and SiC, ten of this method's conduction edges were within about 0.8 eV, as often high as low. MgO's was about 3 eV too low, and that of an oxide of Al and Ti 1.5 eV too high. So a change in the barrier for electrons between insulators was no better than predicting none. Where our DFT code holds a lanthanide's 4f shell in the core, it uses pslibrary's PAW files with an added f projector. That projector was set by agreement with VASP, so a repeat in VASP isn't wholly independent.", "caveats": ["The learned potential treated Ho as Y. DFT has Ho with its 4f shell in the core, so the edges leave out any 4f levels.", "By our own rule, a cell is partly crystallised if its cations' strongest Bragg peak is over half a perfect crystal's. Glassy ones have 0.15 to 0.4 of it, and some lie between.", "The hybrid's gaps of these glasses can miss those of real films by about 2 eV either way. Silica's is 9.9 eV against a measured 8.9 (Afanas'ev and Stesmans, 2000), and MgO's barriers on GaN are 2.3 eV for holes and 0.1 for electrons, against a measured 1.2 and 2.8 (Supardan and colleagues, 2019)."], "quench_ps": 13.8, "partly_crystallised": false, "density_g_cm3": 6.643, "optical_permittivity_zz": 3.885, "gap_ev": {"r2scan": 4.172, "hse06": 5.201, "dielectric_dependent_pbe0": 6.006, "dielectric_dependent_pbe0_with_vibrations": 5.798}, "cations": {"Ho": {"anions_around": 6.083, "median_bond_angstrom": 2.255}, "Sc": {"anions_around": 5.75, "median_bond_angstrom": 2.108}}, "largest_force_left_ev_angstrom": 0.046, "structure_from_learned_potential": {"lattice_angstrom": [[11.272, 0.0, 0.0], [0.0, 11.272, 0.0], [0.0, 0.0, 11.272]], "sites_fractional": [["O", 0.2193, 0.9193, 0.9132], ["Sc", 0.8107, 0.7175, 0.5549], ["O", 0.8848, 0.6291, 0.4111], ["O", 0.6708, 0.2773, 0.2113], ["Ho", 0.8237, 0.695, 0.1736], ["Sc", 0.5662, 0.918, 0.1548], ["O", 0.7874, 0.2905, 0.6804], ["Ho", 0.0614, 0.0271, 0.2965], ["O", 0.7361, 0.0673, 0.8115], ["O", 0.9576, 0.356, 0.48], ["Ho", 0.1851, 0.3493, 0.8585], ["O", 0.255, 0.6691, 0.0148], ["Sc", 0.2863, 0.5187, 0.3869], ["O", 0.9321, 0.0963, 0.6272], ["O", 0.2836, 0.3692, 0.4811], ["Ho", 0.5111, 0.7203, 0.3536], ["Ho", 0.2461, 0.682, 0.8012], ["Ho", 0.0797, 0.3187, 0.1416], ["O", 0.9052, 0.3608, 0.2091], ["Ho", 0.043, 0.7319, 0.3653], ["O", 0.1888, 0.0059, 0.6574], ["O", 0.1475, 0.8876, 0.4096], ["Sc", 0.1305, 0.0874, 0.0011], ["Ho", 0.2701, 0.8449, 0.085], ["O", 0.4252, 0.8264, 0.2016], ["O", 0.1429, 0.1716, 0.3895], ["O", 0.7597, 0.0244, 0.136], ["O", 0.0358, 0.6726, 0.1877], ["O", 0.4346, 0.3169, 0.2136], ["Sc", 0.289, 0.2549, 0.3297], ["Sc", 0.785, 0.9822, 0.6283], ["O", 0.112, 0.9396, 0.1248], ["Ho", 0.325, 0.5068, 0.1033], ["O", 0.8826, 0.5745, 0.6591], ["O", 0.4205, 0.5948, 0.7694], ["O", 0.6701, 0.7952, 0.2506], ["O", 0.1413, 0.5898, 0.4502], ["O", 0.9879, 0.1247, 0.1398], ["O", 0.7449, 0.4629, 0.8671], ["Sc", 0.5411, 0.1692, 0.2721], ["Ho", 0.5477, 0.4833, 0.8733], ["Ho", 0.719, 0.464, 0.6276], ["Ho", 0.6591, 0.1175, 0.9891], ["O", 0.4343, 0.5623, 0.2656], ["O", 0.4465, 0.112, 0.6639], ["O", 0.7238, 0.3763, 0.4519], ["Sc", 0.7729, 0.9506, 0.3273], ["O", 0.6206, 0.8959, 0.6598], ["Ho", 0.0408, 0.8818, 0.7758], ["Sc", 0.8509, 0.4546, 0.355], ["O", 0.0525, 0.249, 0.9522], ["O", 0.6008, 0.0064, 0.3266], ["O", 0.4259, 0.8399, 0.4849], ["O", 0.202, 0.5005, 0.7243], ["O", 0.8653, 0.112, 0.3565], ["O", 0.4159, 0.1505, 0.396], ["O", 0.135, 0.7599, 0.6511], ["Ho", 0.605, 0.2047, 0.7173], ["Ho", 0.907, 0.2015, 0.8235], ["O", 0.9162, 0.8723, 0.2474], ["O", 0.8879, 0.5633, 0.0273], ["O", 0.5615, 0.9274, 0.9725], ["Ho", 0.3742, 0.4564, 0.6325], ["O", 0.7361, 0.5286, 0.2308], ["O", 0.8041, 0.2491, 0.0006], ["Sc", 0.8327, 0.1941, 0.1938], ["O", 0.5486, 0.394, 0.6902], ["Ho", 0.5115, 0.0155, 0.5082], ["Sc", 0.8257, 0.2278, 0.511], ["O", 0.1408, 0.459, 0.0191], ["Sc", 0.2458, 0.8575, 0.5589], ["O", 0.9806, 0.0183, 0.9098], ["O", 0.8233, 0.8056, 0.998], ["O", 0.3557, 0.8285, 0.7169], ["Sc", 0.5787, 0.438, 0.2292], ["O", 0.0664, 0.3005, 0.7086], ["O", 0.228, 0.1833, 0.1418], ["Ho", 0.3943, 0.2298, 0.0324], ["O", 0.2186, 0.4211, 0.2474], ["Sc", 0.0652, 0.6165, 0.0279], ["O", 0.0443, 0.7022, 0.8723], ["O", 0.8571, 0.8293, 0.7225], ["O", 0.6847, 0.1113, 0.549], ["O", 0.6532, 0.6487, 0.5287], ["O", 0.2693, 0.1642, 0.8936], ["Ho", 0.5113, 0.7269, 0.6497], ["Ho", 0.3395, 0.0109, 0.7875], ["Sc", 0.7726, 0.4233, 0.045], ["Ho", 0.1067, 0.1664, 0.5779], ["O", 0.8206, 0.8795, 0.4835], ["Ho", 0.05, 0.4845, 0.5938], ["O", 0.5862, 0.4717, 0.0608], ["O", 0.4053, 0.595, 0.5089], ["O", 0.5443, 0.2383, 0.9006], ["O", 0.6526, 0.676, 0.8012], ["Sc", 0.9173, 0.9467, 0.0717], ["Ho", 0.6874, 0.8624, 0.8488], ["O", 0.5025, 0.0922, 0.1199], ["Ho", 0.8462, 0.6351, 0.8478], ["O", 0.3647, 0.4066, 0.9454]]}, "structure_after_r2scan": {"lattice_angstrom": [[11.32, -0.082, -0.214], [-0.082, 11.308, 0.185], [-0.214, 0.185, 11.016]], "sites_fractional": [["O", 0.2119, 0.9215, 0.9195], ["Sc", 0.8143, 0.7163, 0.5424], ["O", 0.8856, 0.6358, 0.3887], ["O", 0.6783, 0.2741, 0.2336], ["Ho", 0.805, 0.7013, 0.1785], ["Sc", 0.5496, 0.9172, 0.1543], ["O", 0.7838, 0.2917, 0.6822], ["Ho", 0.0561, 0.0276, 0.3026], ["O", 0.7323, 0.0675, 0.8119], ["O", 0.958, 0.351, 0.4778], ["Ho", 0.1844, 0.3491, 0.8587], ["O", 0.2677, 0.6637, 0.999], ["Sc", 0.2811, 0.5143, 0.3823], ["O", 0.9275, 0.1014, 0.6314], ["O", 0.2939, 0.3651, 0.4813], ["Ho", 0.5018, 0.7151, 0.3559], ["Ho", 0.2485, 0.6808, 0.7985], ["Ho", 0.0807, 0.3124, 0.1406], ["O", 0.9078, 0.3633, 0.2019], ["Ho", 0.0566, 0.7291, 0.3565], ["O", 0.1854, 0.0119, 0.6632], ["O", 0.146, 0.8867, 0.4096], ["Sc", 0.1333, 0.0861, 0.0023], ["Ho", 0.2471, 0.8252, 0.0981], ["O", 0.4116, 0.8243, 0.2047], ["O", 0.1432, 0.1717, 0.3887], ["O", 0.7627, 0.0233, 0.1364], ["O", 0.1268, 0.6891, 0.1872], ["O", 0.4395, 0.3127, 0.2132], ["Sc", 0.2938, 0.2506, 0.3299], ["Sc", 0.7844, 0.9807, 0.6307], ["O", 0.1032, 0.9439, 0.1293], ["Ho", 0.3262, 0.5037, 0.0979], ["O", 0.8841, 0.5784, 0.6568], ["O", 0.4196, 0.599, 0.765], ["O", 0.6573, 0.7911, 0.2461], ["O", 0.1351, 0.5769, 0.4493], ["O", 0.9869, 0.1276, 0.141], ["O", 0.752, 0.4747, 0.865], ["Sc", 0.5441, 0.1653, 0.2771], ["Ho", 0.5555, 0.4995, 0.871], ["Ho", 0.7194, 0.4665, 0.6324], ["Ho", 0.6548, 0.1139, 0.9858], ["O", 0.4385, 0.5561, 0.2621], ["O", 0.4465, 0.1001, 0.6614], ["O", 0.7251, 0.3878, 0.4539], ["Sc", 0.7713, 0.9503, 0.3217], ["O", 0.6206, 0.8952, 0.6584], ["Ho", 0.0472, 0.8865, 0.7795], ["Sc", 0.8545, 0.4542, 0.3504], ["O", 0.0508, 0.2494, 0.9514], ["O", 0.5997, 0.9975, 0.3278], ["O", 0.4218, 0.836, 0.4858], ["O", 0.2015, 0.5024, 0.7225], ["O", 0.8692, 0.1058, 0.3581], ["O", 0.4185, 0.1423, 0.3964], ["O", 0.1336, 0.767, 0.6502], ["Ho", 0.5985, 0.2053, 0.7106], ["Ho", 0.9033, 0.1981, 0.8255], ["O", 0.9145, 0.8579, 0.2469], ["O", 0.8958, 0.5777, 0.041], ["O", 0.5549, 0.9297, 0.9686], ["Ho", 0.3725, 0.4594, 0.6365], ["O", 0.7365, 0.5251, 0.2233], ["O", 0.7962, 0.2505, 0.9999], ["Sc", 0.8331, 0.1942, 0.1921], ["O", 0.549, 0.3995, 0.6952], ["Ho", 0.513, 0.0067, 0.5107], ["Sc", 0.8188, 0.2305, 0.512], ["O", 0.1402, 0.4573, 0.0151], ["Sc", 0.2456, 0.8697, 0.5651], ["O", 0.9782, 0.0206, 0.9071], ["O", 0.8185, 0.8085, 0.9987], ["O", 0.3582, 0.8334, 0.7228], ["Sc", 0.5814, 0.432, 0.2339], ["O", 0.0643, 0.3047, 0.7059], ["O", 0.2313, 0.185, 0.1393], ["Ho", 0.3964, 0.2314, 0.0291], ["O", 0.2224, 0.4136, 0.2434], ["Sc", 0.0726, 0.6146, 0.0316], ["O", 0.0461, 0.7079, 0.8769], ["O", 0.8564, 0.83, 0.7293], ["O", 0.6804, 0.1143, 0.5464], ["O", 0.6526, 0.6533, 0.5297], ["O", 0.2655, 0.1663, 0.8902], ["Ho", 0.5088, 0.7305, 0.6488], ["Ho", 0.3437, 0.0129, 0.7993], ["Sc", 0.7788, 0.4277, 0.0484], ["Ho", 0.0985, 0.172, 0.5785], ["O", 0.8174, 0.8828, 0.4852], ["Ho", 0.0452, 0.4828, 0.5974], ["O", 0.5931, 0.4534, 0.057], ["O", 0.4029, 0.5955, 0.5048], ["O", 0.5276, 0.215, 0.8884], ["O", 0.6466, 0.6804, 0.8128], ["Sc", 0.9176, 0.9487, 0.0706], ["Ho", 0.6818, 0.8648, 0.853], ["O", 0.5066, 0.0943, 0.1189], ["Ho", 0.8494, 0.6492, 0.8495], ["O", 0.3671, 0.4074, 0.94]]}, "run_times": ["r²SCAN and HSE06 on the channel's crystal in our DFT code (8 atoms): 8 s on 16 vCPUs (Intel Xeon).", "melt, quench and vibrations of the glass with PET-MAD, 6 runs (100 atoms): 1,710 to 2,036 s each on 4 vCPUs (AMD EPYC).", "r²SCAN relaxation of the glass in our DFT code, 6 runs (100 atoms): 147 to 915 s each on 16 vCPUs (AMD EPYC, Intel Xeon).", "levels of the glass in our DFT code, once with HSE06 and twice with dielectric-dependent PBE0, 6 runs (100 atoms): 235 to 449 s each on 16 vCPUs (AMD EPYC, Intel Xeon).", "melt and quench of the insulator on the channel with PET-MAD, 10 runs (275 atoms): 634 to 1,998 s each on 16 vCPUs (AMD EPYC, Intel Xeon).", "r²SCAN relaxation of the stack in our DFT code, 10 runs (371 atoms): 213 to 858 s each on 16 vCPUs (AMD EPYC, Intel Xeon)."]}